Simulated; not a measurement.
{"formula": "AcPaS4", "space_group": "P4/mmm", "property": "phonon spectrum", "method": {"name": "harmonic phonons by finite displacements in r²SCAN+rVV10", "program": "The DFT code for the forces and phonopy 4.13 for the interpolation, with our own scripts for the force constants and sums", "known_error": "In our tests of r²SCAN on insulators without moments, the highest optical frequency at Γ, without any longitudinal shift, was typically 1.3% from the measured one (91 crystals) and the entropy at 298 K 1.2% (62), with nine in ten within about 6 and 4%, but one soft polar mode was 30% too low."}, "notes": ["The force constants are from frozen waves at 8 distinct wavevectors, on a superlattice that is at least 13 Å across.", "The LO–TO splitting is from Born charges and ε∞ found by perturbation theory with r²SCAN.", "The sums over the modes are given whether or not the crystal survives to each temperature, and leave out anharmonicity and thermal expansion.", "An instability between the calculated wavevectors could be missed, as could a weak one to a uniform strain.", "The Debye temperature is that of a Debye spectrum with the same mean frequency, and can lie far from the usual one, which rests on the sound waves.", "The dispersion's lines are in the reciprocal axes of the conventional cell, and run from Γ up to the wave that doubles the primitive cell. A point with * is interpolated, which is least sure for the lowest branches, and can make a real mode imaginary. At ζ = 0 the longitudinal modes have their shift for that direction.", "The vibrations are calculated without spin–orbit coupling, which can shift them with such heavy atoms.", "The remaining notes are on the crystal's structure and ground state.", "Few compounds of Pa have been made, so a missing competing phase is likelier than usual.", "With spin–orbit coupling a gap in r²SCAN+rVV10 is usually too narrow, so it needn't be nearer the real one than the gap without."], "caution": "The crystal's structure or ground state is in some doubt; see the notes after the results.", "structure": {"cell": {"a": 4.68, "c": 6.83}, "sites": [["Ac", "1a", 0, 0, 0], ["Pa", "1d", 0.5, 0.5, 0.5], ["S", "4i", 0, 0.5, 0.2748]], "relaxed_in": "r²SCAN+rVV10", "starting_structure": "a calculated one from the Alexandria database"}, "values": {"has_imaginary_modes": false, "highest_frequency_cm-1": 328, "optical_frequencies_at_gamma_cm-1": [67, 67, 128, 135, 154, 154, 178, 178, 206, 263, 263, 268, 268, 268, 321], "frequencies_at_zone_boundary_cm-1": {"Z": [25, 25, 47, 47, 98, 115, 164, 164, 169, 169, 186, 240, 262, 262, 270, 270, 289, 321], "R": [56, 58, 64, 65, 111, 126, 184, 205, 220, 221, 221, 224, 239, 246, 247, 252, 262, 295], "M": [59, 67, 72, 77, 77, 116, 128, 144, 144, 175, 179, 179, 261, 267, 267, 273, 305, 328], "X": [64, 65, 72, 73, 101, 118, 159, 173, 211, 213, 215, 217, 228, 241, 259, 271, 293, 301], "A": [71, 73, 88, 98, 98, 112, 124, 124, 145, 156, 192, 192, 261, 261, 270, 290, 292, 324]}, "dispersion_cm-1": {"(ζ, 0, 0)": {"ζ = 0": [0, 0, 0, 67, 71, 128, 135, 154, 154, 178, 206, 262, 263, 263, 268, 268, 296, 321], "ζ = 1/8*": [12, 26, 39, 67, 78, 130, 133, 158, 160, 181, 203, 259, 260, 261, 266, 268, 294, 320], "ζ = 1/4*": [28, 47, 67, 73, 94, 116, 144, 168, 176, 191, 197, 249, 253, 260, 260, 270, 289, 315], "ζ = 3/8*": [49, 59, 66, 94, 96, 110, 154, 175, 196, 198, 205, 234, 240, 249, 259, 272, 287, 308], "ζ = 1/2": [64, 65, 72, 73, 101, 118, 159, 173, 211, 213, 215, 217, 228, 241, 259, 271, 293, 301]}, "(ζ, ζ, 0)": {"ζ = 0": [0, 0, 0, 67, 71, 128, 135, 154, 154, 178, 206, 262, 263, 263, 268, 268, 296, 321], "ζ = 1/8*": [18, 24, 60, 74, 79, 126, 137, 147, 174, 177, 201, 248, 257, 264, 268, 268, 298, 318], "ζ = 1/4": [41, 47, 76, 104, 107, 109, 125, 156, 162, 189, 206, 223, 226, 267, 268, 279, 297, 317], "ζ = 3/8*": [61, 68, 77, 80, 93, 133, 136, 144, 144, 174, 182, 189, 253, 268, 270, 274, 301, 324], "ζ = 1/2": [59, 67, 72, 77, 77, 116, 128, 144, 144, 175, 179, 179, 261, 267, 267, 273, 305, 328]}, "(0, 0, ζ)": {"ζ = 0": [0, 0, 0, 67, 67, 128, 144, 154, 154, 178, 178, 263, 263, 268, 268, 268, 292, 321], "ζ = 1/8*": [7, 7, 30, 64, 64, 136, 142, 155, 155, 178, 178, 262, 262, 265, 269, 269, 292, 321], "ζ = 1/4*": [14, 14, 58, 58, 58, 136, 155, 158, 158, 175, 175, 257, 262, 262, 269, 269, 291, 321], "ζ = 3/8*": [21, 21, 51, 51, 83, 125, 161, 161, 172, 172, 176, 247, 262, 262, 270, 270, 290, 321], "ζ = 1/2": [25, 25, 47, 47, 98, 115, 164, 164, 169, 169, 186, 240, 262, 262, 270, 270, 289, 321]}}, "density_of_states": {"bin_width_cm-1": 20, "percent_of_modes": [0, 2, 6, 12, 5, 6, 6, 5, 8, 9, 6, 4, 8, 15, 4, 5, 1]}, "mean_frequency_cm-1": 179, "mean_frequency_by_element_cm-1": {"Ac": 87, "Pa": 97, "S": 222}, "debye_temperature_of_the_mean_frequency_K": 343, "widest_gap_cm-1": 0, "zero_point_energy_meV_per_atom": 33.3, "vibrational_free_energy_meV_per_atom": {"50 K": 33, "100 K": 29, "200 K": 10, "298 K": -20, "600 K": -153, "1000 K": -388}, "vibrational_entropy_J_per_K_mol_atoms": {"50 K": 4.0, "100 K": 11.5, "200 K": 24.3, "298 K": 33.2, "600 K": 50.0, "1000 K": 62.6}, "isochoric_heat_capacity_J_per_K_mol_atoms": {"50 K": 7.0, "100 K": 14.9, "200 K": 21.3, "298 K": 23.2, "600 K": 24.5, "1000 K": 24.8}, "isochoric_specific_heat_at_298_K_J_per_g_K": 0.237, "mean_on_site_force_constant_N_per_m": {"Ac": 129, "Pa": 157, "S": 100}, "rms_displacement_along_one_axis_at_298_K_Å": {"Ac": 0.091, "Pa": 0.082, "S": 0.098}, "rms_displacement_along_one_axis_at_0_K_Å": {"Ac": 0.032, "Pa": 0.03, "S": 0.052}, "rms_displacement_by_axis_at_298_K_Å": {"Ac": {"c": 0.086, "perpendicular to c": 0.093}, "Pa": {"c": 0.087, "perpendicular to c": 0.079}, "S": {"c": 0.094, "perpendicular to c": 0.099}}}, "ground_state": {"method": "r²SCAN+rVV10", "program": "dft", "energy_above_hull_meV_per_atom": 24, "magnetic_order": "none"}, "notes_on_the_results": {"notes": ["The optical frequencies at Γ are without the shift of the longitudinal modes, which takes none above the highest.", "The zone's boundary is listed only where a wave doubles the cell. The softest mode there has 77% of its kinetic energy on Ac and 23% on S, and moves the atoms mostly perpendicular to c. Ac moves furthest.", "The spectrum has no gap wider than 6 cm⁻¹.", "The remaining notes are on the crystal's structure and ground state.", "At its size, the gap in r²SCAN+rVV10 is typically 20 to 40% too narrow, by our tests, and can be under half the real one."]}, "run_times": {"this_property": ["r²SCAN+rVV10 single point (6 atoms, 512 k-points): 63 s on 4 vCPUs (Intel Xeon).", "r²SCAN+rVV10 single point, 25 runs: from 69 s (6 atoms, 512 k-points) to 11 min (24 atoms, 128 k-points) on 16 vCPUs (Intel Xeon), summing to 98 min.", "r²SCAN DFPT permittivity and Born charges with their ground state (6 atoms, 256 k-points, 256-point k-mesh for the field's response in a reduced basis, 864-point k-mesh for the sum of the electric susceptibility): 71 s on 16 vCPUs (Intel Xeon).", "phonopy, phonon spectrum and thermal properties from given force constants (6 atoms): 3 s on 4 vCPUs (AMD EPYC).", "phonopy, phonon density of states from given force constants (6 atoms): 2 s on 4 vCPUs (AMD EPYC).", "phonopy, phonon dispersion from given force constants (6 atoms): 2 s on 4 vCPUs (AMD EPYC).", "Together these used 26 vCPU-hours."]}}